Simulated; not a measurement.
{"formula": "IrAs3", "space_group": "Im-3", "property": "the elastic constants, and the bulk, shear and Young's moduli", "method": {"name": "small strains, starting from the crystal as relaxed in PBE+D3", "program": "our DFT code", "run_in": "PBE+D3", "as_run": ["Our DFT code strained the relaxed crystal, in PBE+D3."], "in_general": "The cell is strained slightly along each independent direction, its atoms are relaxed, and the elastic constants are read from the stresses, in the ground state's own method and magnetic order. The moduli are Hill's means for a dense polycrystal at 0 K. They say how a perfect crystal gives at first, and nothing of when it yields or breaks. Our DFT code, VASP or ABINIT gives the forces and stresses, and our own scripts fit the constants to them. Outside our DFT code they also relax the atoms, and they correct VASP's stress for its cutoff."}, "notes": ["Our DFT code strained the relaxed crystal, in PBE+D3."], "structure": {"cell": {"a": 8.499}, "sites": [["Ir", "8c", 0.25, 0.25, 0.25], ["As", "24g", 0, 0.1455, 0.3482]], "relaxed_in": "PBE+D3", "starting_structure": "a measured one from the Crystallography Open Database"}, "values": {"bulk_modulus_in_GPa": 141, "shear_modulus_in_GPa": 89, "Young's_modulus_in_GPa": 220}, "notes_on_the_results": {"notes": ["Elastic constants in GPa (atoms relaxed under strains of about 1%): C₁₁ = 271, C₁₂ = 75.9, C₄₄ = 83.4.", "A polycrystal, by Hill's mean: bulk modulus 141 GPa, shear modulus 88.8 GPa, Young's modulus 220 GPa, Poisson's ratio 0.24."]}, "run_times": {"this_calculation": ["Our DFT code, PBE+D3 relaxation in a fixed cell for the elastic constants, 2 runs (16 atoms, 9×9×9 k-mesh, 5 steps): 1.8 to 2.4 min each on 16 vCPUs."]}}